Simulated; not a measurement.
{"formula": "Sc2P", "space_group": "P4/nmm", "property": "relaxed structure and formation energy", "method": {"name": "r²SCAN", "program": "dft", "known_error": "On compounds other than oxides and halides in our tests, it missed measured formation enthalpies by 0.06 eV per atom and volumes by 1.6% on average. Its competing phases and elements may have used any of our builds. Put on one zero, their energies agreed within 0.13 meV per atom in nine of ten, but about one magnetic run in fifty ended in another state."}, "notes": ["A learned potential took the relaxation's first steps, and DFT finished it. No distortion of lower symmetry was looked for, except any that an order of spins or orbitals brings, so the crystal may be unstable against one.", "The hull is built from a list of measured and predicted phases of these elements, in the same method. Most of those were relaxed by a learned potential and then loosely by DFT, which in a few left the potential's cell as it was.", "In our tests the cohesive energies of 22 transition metals missed by 0.4 eV per atom on average, and a compound carries its elements' errors in proportion.", "The states at the Fermi level are averaged over about 0.1 eV.", "A label such as Sc1 counts that element's sites, in the structure's order.", "The formation energy is relative to hcp Sc (ferromagnetic in r²SCAN, unlike the real metal; the moments lower that metal by about 40 meV per Sc atom) and black P (measured enthalpies usually start from red P or else from white P, which lies higher).", "Our list of phases has no other structure of this formula, so none was compared."], "caution": "Some of these results are doubtful; see the notes after them.", "structure": {"origin_choice": 2, "cell": {"a": 3.906, "c": 7.3}, "sites": [["Sc", "2a", 0.75, 0.25, 0], ["Sc", "2c", 0.25, 0.25, 0.3575], ["P", "2c", 0.25, 0.25, 0.725]], "relaxed_in": "r²SCAN", "before_relaxation": {"source": "a guess, made by putting other elements into another crystal's structure, and relaxing or resizing it with learned potentials", "space_group": "P4/nmm", "origin_choice": 2, "cell": {"a": 3.897, "c": 7.229}, "sites": [["Sc", "2a", 0.75, 0.25, 0], ["Sc", "2c", 0.25, 0.25, 0.3595], ["P", "2c", 0.25, 0.25, 0.7291]]}}, "values": {"formation_energy_eV_per_atom": -1.154, "energy_above_hull_meV_per_atom": 35, "cohesive_energy_eV_per_atom": 4.97, "band_gap_eV": 0.0, "states_at_fermi_level_per_eV_per_atom": 0.6, "unenhanced_sommerfeld_coefficient_mJ_per_K2_per_mol_of_atoms": 1.42, "density_g_per_cm3": 3.6, "volume_Å3_per_atom": 18.56, "magnetic_order": "ferromagnetic", "kind_of_order_is_decided_in_this_method": false, "net_moment_μB_per_formula_unit": 0.29, "dimensions_of_bonding": 3, "is_polar": false, "nearest_neighbours_Å": {"Sc–P": 2.68, "Sc–Sc": 2.76}, "neighbours": {"Sc1": "8 Sc (4 at 2.76 and 4 at 3.26 Å) and 4 P at 2.80 Å", "Sc2": "5 P (1 at 2.68 and 4 at 2.83 Å) and 8 Sc (4 at 3.26 and 4 at 3.46 Å)", "P": "9 Sc (1 at 2.68, 4 at 2.80 and 4 at 2.83 Å)"}, "lowest_mixture_of_other_formulas": [{"formula": "Sc3P2", "space_group": "Pnma", "share_of_atoms": 0.556, "formation_energy_eV_per_atom": -1.425, "structure_is_from": "the Materials Project"}, {"formula": "Sc3P", "space_group": "Pnma", "share_of_atoms": 0.444, "formation_energy_eV_per_atom": -0.893, "structure_is_from": "the Materials Project"}], "energy_above_that_mixture_meV_per_atom": 35}, "notes_on_the_results": {"notes": ["Through its 4 P, Sc1 shares edges with 8 Sc, and corners with 16 Sc (Sc–P–Sc 88 to 136°). Through its 5 P, Sc2 shares edges with 12 Sc, and corners with 16 Sc (Sc–P–Sc 129 to 155°).", "The relaxed crystal is itself among the listed phases, one built by analogy with a form of Sc₂Sb.", "The magnetic order is undecided, since the lowest states are too close to rank with confidence. DFT often gives a metal weak moments that the real one lacks, so this one's may not be real."]}, "run_times": {"relaxation_and_ground_state": ["The learned potential PET-MAD, first guess at the structure, which DFT may not use (6 atoms): 15 s on 4 vCPUs (AMD EPYC).", "r²SCAN single point, 13 runs: from 6 s (6 atoms, 294 k-points, light settings) to 19 s (12 atoms, 196 k-points, spin-polarised, light settings) on 4 vCPUs (AMD EPYC), summing to 2.9 min.", "r²SCAN single point, 3 runs (12 atoms, spin-polarised): from 11 s (150 k-points, light settings) to 19 s (192 k-points, light settings) on 16 vCPUs, summing to 44 s.", "r²SCAN relaxation (6 atoms, 384 k-points, spin-polarised, 5 steps): 8 s on 16 vCPUs (AMD EPYC).", "r²SCAN single point with band energies (6 atoms, 784 k-points, bands at 175 k-points, spin-polarised): 8 s on 16 vCPUs (AMD EPYC).", "Together these used 29 vCPU-minutes."]}}